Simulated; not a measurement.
{"formula": "Ho2ZnS4", "space_group": "Pnma", "property": "large polarons", "method": {"name": "r²SCAN, by Fröhlich's model and Feynman's solution of it, from the band masses, the Born charges and the vibrations at Γ", "program": "our DFT code", "known_error": "In our tests on six simple semiconductors and halides, the electrons' coupling lay within 20% of the value that follows from measurements in five (listed by Devreese, arXiv:cond-mat/0004497) and was half of it in CuCl (whose measured phonon we took from memory), and holes, edges of d or f bands and compounds of Pb, Bi or Po weren't tested; none of those tests used our PAW files with 4f in the core."}, "notes": ["With 4f held in the core, the band edges are those of the other electrons, and the real crystal may have a 4f level between them.", "Masses are in electron masses, at the polar phonons' energy from each band edge, and α is the Fröhlich coupling. The model leaves out short-range forces, which can trap a carrier whatever its α.", "The remaining notes are on the crystal's structure and ground state.", "Ho is calculated as trivalent, with its 4f electrons held in the core, so their moment and levels are left out. Its PAW file is pslibrary's, regenerated with an added f projector that was set by agreement with VASP.", "The gap in r²SCAN is usually too narrow, but the 4f levels that are left out, above all Pr's and Tb's, can really lie inside a wide gap, and make the real one narrower still."], "caution": "The crystal's structure or ground state is in some doubt; see the notes after the results.", "structure": {"cell": {"a": 13.429, "b": 7.833, "c": 6.285}, "sites": [["Ho", "4a", 0, 0, 0], ["Ho", "4c", 0.2339, 0.25, 0.4948], ["Zn", "4c", 0.4082, 0.25, 0.9113], ["S", "4c", 0.0696, 0.25, 0.7427], ["S", "4c", 0.4098, 0.25, 0.2741], ["S", "8d", 0.1681, 0.5143, 0.2448]], "relaxed_in": "r²SCAN", "starting_structure": "a calculated one from the Materials Project"}, "values": {"electron_frohlich_coupling": 1.72, "electron_polaron_binding_meV": 63, "electron_polaron_mass_m_e": 0.86, "hole_frohlich_coupling": 1.74, "hole_polaron_binding_meV": 64, "hole_polaron_mass_m_e": 0.95, "mean_longitudinal_polar_phonon_meV": 36}, "ground_state": {"method": "r²SCAN", "program": "our DFT code", "energy_above_hull_meV_per_atom": 16, "magnetic_order_without_4f_moments": "none"}, "notes_on_the_results": {"notes": ["ε∞ is 5.51 and ε₀ is 13.4, and 1/ε∞ − 1/ε₀, as a mean over directions, is 0.107. The longitudinal polar modes that screen most lie between 31 and 45 meV.", "Electrons, at Γ: the conductivity mass is 0.57, and α uses ⟨√m⟩² = 0.68, over 2 bands. Summed over the polar modes, α is 1.72, and with a mean phonon of 36 meV the length √(ħ/2mω) is 12.5 Å. The polaron is bound by 63.4 meV, and its mass is 0.86. With the band's anisotropy, the coupling is taken to add to the polaron's mass as α = 2.12 would in a round band. The bands' mixing, which is left out, would make the polaron heavier. By direction and band, the masses run from about 0.26 to 2.4 or more, so one mass stands for them only roughly.", "Holes, at Γ: the conductivity mass is 0.65, and α uses ⟨√m⟩² = 0.68. Summed over the polar modes, α is 1.74, and with a mean phonon of 36 meV the length √(ħ/2mω) is 12.4 Å. The polaron is bound by 64.1 meV, and its mass is 0.95. With the band's anisotropy, the coupling is taken to add to the polaron's mass as α = 2.01 would in a round band. By direction and band, the masses run from about 0.29 to 1.1 or more, so one mass stands for them only roughly.", "The remaining notes are on the crystal's structure and ground state.", "Learned potentials relaxed some other structures of this formula and put them higher, and DFT didn't calculate them, so one may still be lower."]}, "run_times": {"this_property": ["Our DFT code, r²SCAN DFPT Γ-point phonons, permittivity and Born charges with their ground state (28 atoms, 24 k-points, 192-point k-mesh for the field's response in a reduced basis): 23 min on 16 vCPUs (AMD EPYC).", "Our DFT code, r²SCAN single point with band energies (28 atoms, 18 k-points, bands at 56 k-points): 15 s on 16 vCPUs (AMD EPYC).", "Our DFT code, r²SCAN single point with band energies, 3 runs (28 atoms, 18 k-points): from 31 s (bands at 4 k-points) to 36 s (bands at 7 k-points) on 4 vCPUs (Intel Xeon), summing to 98 s.", "Together these used 6.4 vCPU-hours."]}}